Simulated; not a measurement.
{"formula": "Cu2Ga2Te3S", "space_group": "C2", "property": "point defect", "of": {"defect": "F on Te's site", "site": ["Te", "2a", 0, 0.7312, 0]}, "method": {"name": "HSE06 supercell at one k-point, with the atoms held where r²SCAN+rVV10 left them after a search in PBEsol, and corrected for its size", "program": "VASP 6.6.1, with our DFT code for the band gap and the permittivities, and pydefect 0.10.1 for the correction", "known_error": "Twenty donors' levels were 0.13 eV from measured ones on average, but the eight deeper than 0.1 eV were 0.3 off and the worst 1.2."}, "notes": ["Charges from +1 to −1 were calculated, in a supercell of 48 atoms whose images lie 10.9 Å apart. There, at one mean-value k-point, away from Γ, VASP relaxed twelve defect structures with PBEsol, and then, with r²SCAN+rVV10, the best at each charge that the defect held. A relaxation stops, often at its first step in the second functional, once it is predicted to gain under 4 meV more in the first or 8 meV in the second, and that gain is counted. One that runs out of steps may have up to 50 meV left. The size correction (after Kumagai and Oba) uses a static permittivity of 12.4 to 13.4 by axis. Of two sites it is on the one that is lowest at a charge of +1, by 0.13 eV in PBEsol. Its other charges were started only there, and on another site its levels may differ.", "Only the nearest neighbours are listed, so longer bonds may be left out.", "The remaining notes are on the crystal's structure and ground state.", "r²SCAN+rVV10 puts Cu's and Ag's filled d levels too high, so such a compound's gap is typically 0.6 to 1.1 eV too narrow, and can close."], "caution": "Some of these results are doubtful; see the notes after them.", "structure": {"cell": {"a": 12.885, "b": 5.837, "c": 5.816, "beta": 116.17}, "sites": [["Cu", "4c", 0.113, 0, 0.8357], ["Ga", "4c", 0.1194, 0.4545, 0.3866], ["Te", "2a", 0, 0.7312, 0], ["Te", "4c", 0.2495, 0.7221, 0.7656], ["S", "2b", 0, 0.2252, 0.5]], "relaxed_in": "r²SCAN+rVV10", "starting_structure": "a calculated one, made by putting other elements into a structure from the Materials Project or the Crystallography Open Database and relaxing it with the learned potential PET-OMat"}, "values": {"host_band_gap_eV": 1.48, "stable_charges": [1, -1], "transition_levels": [{"charges": "+1/-1", "above_valence_band_eV": 0.76, "below_conduction_band_eV": 0.71}]}, "ground_state": {"method": "r²SCAN+rVV10", "program": "our DFT code", "energy_above_hull_meV_per_atom": 29, "magnetic_order": "none"}, "notes_on_the_results": {"notes": ["VASP then ran HSE06 on three of the defect's structures and on the perfect cell, with the atoms held. Those are the states that were stable in r²SCAN or might become so, and the hybrid hasn't tested any other charge. The valence-band top is the perfect cell's highest level, moved by r²SCAN's step from its k-point to the true top, and the gap of 1.5 eV is HSE06's by our DFT code. These values leave out spin–orbit coupling, which narrows the ground state's gap by 0.09 eV.", "As the Fermi level rises through the gap, the defect's charge goes from +1 to −1. (+1/−1) lies 0.76 eV above the valence-band top and 0.71 eV below the conduction-band bottom. It takes more than one electron at once (negative U), and there the charge 0 lies 0.55 eV higher.", "Counting from the valence-band top, the study from r²SCAN+rVV10's energies, in the same gap, has (+1/−1) at 0.76 eV.", "At a charge of +1, it has 2 Ga at 2.01 Å, where Te had 2 Cu at 2.59 Å and 2 Ga at 2.64 Å (of which 2 Cu are now 3.96 Å away), and lies 1.2 Å off the site. At a charge of −1, it has 2 Ga at 1.85 to 2.71 Å and 1 Cu at 2.59 Å, where Te had 2 Cu at 2.59 Å and 2 Ga at 2.64 Å (of which 1 Cu is now 3.87 Å away), and lies 1.3 Å off the site, and one Ga atom has moved 1.0 Å towards the defect's site.", "Not every starting structure settled in the search for a distortion that traps an electron at a charge of +1, so a lower state at a charge of 0 may have been missed."]}, "run_times": {"this_property": ["Our DFT code, r²SCAN single point, 2 runs (8 atoms): 10 s (48 k-points) and 20 s (200 k-points) on 4 vCPUs (AMD EPYC).", "Our DFT code, r²SCAN single point with band energies, 2 runs (8 atoms): 8 s (5×5×5 k-mesh, bands at 4 k-points) and 17 s (135 k-points, bands at 179 k-points) on 16 vCPUs.", "Our DFT code, r²SCAN single point with band energies (8 atoms, 135 k-points, bands at 5 k-points): 18 s on 4 vCPUs (AMD EPYC).", "Our DFT code, HSE06 single point with band energies (8 atoms, 75 k-points, bands at 2 k-points): 91 s on 16 vCPUs (AMD EPYC).", "Our DFT code, r²SCAN DFPT Γ-point phonons, permittivity and Born charges with their ground state (8 atoms, 135 k-points, 320-point k-mesh for the density and further k-points of its own for the field's response): 5.6 min on 4 vCPUs (AMD EPYC 9R45).", "pydefect, finite-size charge corrections, 16 runs: 2 to 3 s each on 4 vCPUs, summing to 33 s.", "Its runs, timed or not, include those on the perfect crystal, and the semilocal search for the defect's structures."]}}